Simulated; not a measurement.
{"title": "GaCl leaving (*P)₂(*PH)GaCl, on bare GaP(110) (after 1 HCl)", "sort": "desorption of a product", "process": "chemical etching, by neutral molecules or atoms in a vacuum, with no ions, light or solvent", "equation": "(*P)₂(*PH)GaCl → the surface without it + GaCl(g)", "notation": "A star marks an atom that is bound to the rest of the solid, a dot a dangling bond, and (g) one molecule or atom in the gas.", "surface": "bare GaP(110). The surface had already been through *Ga + *P + HCl(g) → *Ga–Cl + *P–H. Each earlier step gave the lowest such product that a search found, whatever its barrier.", "series": [{"series": "A surface atom desorbs with its end groups (the earlier steps: 1 × HCl on one cation; what leaves with it: Cl)", "what_changes": "the surface and its site", "here": "bare GaP(110); Ga"}, {"series": "A surface atom desorbs with its end groups (the surface: bare GaP(110); the earlier steps: 1 × HX on one Ga; what leaves with it: X; the atom: Ga)", "what_changes": "the halogen X", "here": "Cl"}], "method": {"slab": "The slab was cut from the bulk crystal, with 5 atomic layers and a bare, relaxed back. The lowest 2 are held. For this record DFT relaxed all but the 24 held atoms of the slab's 62 (Ga₃₀P₃₀HCl), in a periodic cell of 11.53 by 10.87 Å at 90° (1.25 nm²) that is 25 Å high.", "dft": "Plane-wave PAW DFT, with a cutoff of 510 eV (around which the plane waves fade out), a 2×2 mesh of k-points shifted from Γ by 0.5 and 0.5 of a step, Gaussian smearing of 0.01 eV and a dipole correction. Each gas is one molecule in a box, at the same cutoff. Structures were converged on r²SCAN+rVV10's own forces, to 0.03 eV/Å unless a doubt says otherwise, by our optimiser, in which a learned potential only chooses the next point. Each energy is then a single point with a search for lower electronic states, magnetic ones included. The values in HSE06-D3(BJ), rev-vdW-DF2 and RPBE are such single points on r²SCAN+rVV10's structures, and not those methods' own minima or saddles. RPBE has no dispersion term, so can put a state that dispersion binds, as it does a large adsorbed molecule, far too high.", "search": "Paths were searched with the potential PET-MAD (PET-MAD-S 1.6, learned from r²SCAN without spin), with D3(BJ) added. From 1 choice of reacting atoms it relaxed 95 poses with the bonds half made, tried to climb from 3 of them to saddles, and drove the bonds from 10 other starts, and found 10 paths, repeats included. 3 of the lowest paths were then tried in DFT. The record gives the lowest, preferring those without side reactions. Each saddle has a negative curvature in DFT, and was followed down on both sides. A lower path, or another reaction altogether, may exist. Beside those counts, a second search from 21 new starts, with another learned potential, offered DFT two further paths. The lowest product was also sought by a second search, from new starts.", "zero_point_terms": "They are harmonic, from the vibrations of 13 atoms at and around the reacting bonds, with all the others held."}, "known_errors": ["This sort of step hasn't been checked against measurements. Where 17 saddles from the same search were set against experiments, mostly for small molecules on silicon and metals, r²SCAN+rVV10's energy from the gas was off by 0.38 eV on average (70% of their mean size), and too low in 16.", "In a random 44 steps with a whole barrier, a harder search from another seed moved that by a mean 0.04 eV (3%), and lowered no highest saddle by over 0.05 eV, but in two it found only a barrier 0.3 or 0.5 eV (5 or 48%) higher. Of eight with a partial or stray path, it lowered one by 1.05 eV (75% of those barriers' mean). Of 11 with no barrier, it gave a saddle in one. ", "Energies are electronic ones, extrapolated to no smearing, with no zero-point, thermal or entropy terms and no spin–orbit coupling. They hold for this slab and coverage, and the slab's size wasn't varied for this case.", "A surface that earlier steps prepared may not be in its lowest form. "], "doubts": ["Some of these results are doubtful; see the notes after them."], "reacting_bonds": {"mechanism_searched": "The reacting Ga atom and its Cl are drawn away from every atom that holds them. They may rest on others before they desorb.", "site_and_mechanism": "directly", "bonds_to_break": ["Ga49–P43", "Ga49–P55", "Ga49–P59"]}, "outcome": "One saddle was found on the path. The step's largest rise is from the surface before the step to the products apart. The group first moves to another site (Ga49–Ga53 and Ga49–P60 formed), so the saddles are those of that move, and not of its leaving.", "values": [{"quantity": "barrier, for a move to another site", "definition": "The energy of the saddle less that of the surface before the step.", "eV": {"r²SCAN+rVV10": 3.16, "HSE06-D3(BJ)": 3.4, "rev-vdW-DF2": 2.69, "RPBE": 2.63}, "agreement": "The slab's 3 methods with dispersion span 0.71 eV, or 22% of r²SCAN+rVV10's value.", "zero_point_term_to_add_eV": {"r²SCAN+rVV10": -0.07}}, {"quantity": "reverse barrier, for a move to another site", "definition": "The energy of the saddle less that of the path's end.", "eV": {"r²SCAN+rVV10": 1.15, "HSE06-D3(BJ)": 1.29, "rev-vdW-DF2": 1.14, "RPBE": 1.26}, "agreement": "The slab's 3 methods with dispersion span 0.15 eV, or 13% of r²SCAN+rVV10's value.", "zero_point_term_to_add_eV": {"r²SCAN+rVV10": -0.02}}, {"quantity": "largest rise", "definition": "Each method's own largest rise from one state to a later one, between the reactants and the products, among the states that it calculated. In r²SCAN+rVV10 it's from the surface before the step to the products apart.", "eV": {"r²SCAN+rVV10": 3.31, "HSE06-D3(BJ)": 3.47, "rev-vdW-DF2": 2.69, "RPBE": 2.63}, "agreement": "The slab's 3 methods with dispersion span 0.78 eV, or 24% of r²SCAN+rVV10's value.", "zero_point_term_to_add_eV": {"r²SCAN+rVV10": -0.07}}, {"quantity": "reaction energy", "definition": "The energy of the products apart less that of the surface before the step. It's negative where the step releases energy. The surface after is the lowest of 2 relaxed forms.", "eV": {"r²SCAN+rVV10": 3.31, "HSE06-D3(BJ)": 3.47, "rev-vdW-DF2": 2.52, "RPBE": 1.91}, "agreement": "The slab's 3 methods with dispersion agree on the sign, and span 0.95 eV, or 29% of r²SCAN+rVV10's value. RPBE, without dispersion, has the same sign as r²SCAN+rVV10.", "zero_point_term_to_add_eV": {"r²SCAN+rVV10": -0.07}}, {"quantity": "reaction energy before anything leaves, for a move to another site", "definition": "The energy of the path's end less that of the surface before the step.", "eV": {"r²SCAN+rVV10": 2.01, "HSE06-D3(BJ)": 2.1, "rev-vdW-DF2": 1.55, "RPBE": 1.37}, "agreement": "The slab's 3 methods with dispersion agree on the sign, and span 0.55 eV, or 27% of r²SCAN+rVV10's value. RPBE, without dispersion, has the same sign as r²SCAN+rVV10.", "zero_point_term_to_add_eV": {"r²SCAN+rVV10": -0.05}}, {"quantity": "desorption energy of what leaves", "definition": "The energy of the products apart less that of the path's end. It includes the surface's relaxation afterwards, and no barrier to it was searched for.", "eV": {"r²SCAN+rVV10": 1.3, "HSE06-D3(BJ)": 1.37, "rev-vdW-DF2": 0.98, "RPBE": 0.54}, "agreement": "The slab's 3 methods with dispersion agree on the sign, and span 0.39 eV, or 30% of r²SCAN+rVV10's value. RPBE, without dispersion, has the same sign as r²SCAN+rVV10.", "zero_point_term_to_add_eV": {"r²SCAN+rVV10": -0.03}}], "notes": ["A separate search over sites and conformers found no product of this equation alone that lies more than 0.05 eV below this path's.", "In rev-vdW-DF2 the atoms' moments differ much from r²SCAN+rVV10's in the saddle.", "RPBE's values are less sure, since the program warned of the saddle (changed spin)."], "states": {"about": "All of these are r²SCAN+rVV10's, unless a key names another method. An atom's number is its place in the cell, and a bonded neighbour is any atom within about 1.3 times the sum of the covalent radii, which at a saddle can be a mere contact. Energies count from the surface before the step, with any arriving gas far away. An imaginary wavenumber is from DFT's curvature along a direction that the optimiser's model gave, so its size is a lower limit. Stiff vibrations are the harmonic ones above 1300 cm⁻¹, of the atoms around the reacting bonds alone. Atoms' moments are Hirshfeld's. A slab's gap and edges are those of the whole thin slab at its k-points, surface states and underside included, so they aren't the material's own. Those points omit Γ, so they can overstate even the slab's gap, and serve only to compare states. Where a molecule has no bound empty level, its LUMO is a state of its box. The dipole is the whole cell's, and is positive where its positive end is on top.", "in_order": [{"state": "the surface before the step", "is": "a minimum", "energy_eV": 0.0, "lengths_Å": {"Ga49–P43": 2.36, "Ga49–P55": 2.42, "Ga49–P59": 2.33}, "stiff_vibrations_per_cm": [2408], "bonded_neighbours_Å": {"P43": "Ga28 2.34, Ga39 2.35, Ga37 2.35, Ga49 2.36", "Ga49": "Cl61 2.18, P59 2.33, P43 2.36, P55 2.42", "P55": "H62 1.41, Ga51 2.33, Ga40 2.37, Ga49 2.42", "P59": "Ga53 2.29, Ga49 2.33, Ga38 2.35"}, "bader_charges_e": {"P43": -0.91, "Ga49": 1.11, "P55": -0.11, "P59": -0.79}, "gap_eV": {"r²SCAN+rVV10": 1.84, "HSE06-D3(BJ)": 2.27}, "band_edges_from_the_vacuum_eV": {"r²SCAN+rVV10": {"highest_filled": -6.07, "lowest_empty": -4.23}, "HSE06-D3(BJ)": {"highest_filled": -6.32, "lowest_empty": -4.04}}, "dipole_e_Å": -0.16}, {"state": "the path's start", "is": "a minimum", "energy_eV": 0.0, "lengths_Å": {"Ga49–P43": 2.37, "Ga49–P55": 2.42, "Ga49–P59": 2.33}}, {"state": "the saddle", "is": "a saddle", "energy_eV": 3.16, "lengths_Å": {"Ga49–P43": 3.44, "Ga49–P55": 5.16, "Ga49–P59": 2.94}, "imaginary_wavenumber_per_cm": 186, "stiff_vibrations_per_cm": [2324], "bonded_neighbours_Å": {"P43": "Ga37 2.33, Ga28 2.34, Ga39 2.39", "Ga49": "Cl61 2.16, P60 2.49, P59 2.94", "P55": "H62 1.43, Ga51 2.29, Ga40 2.36", "P59": "Ga53 2.32, Ga38 2.38, Ga49 2.94"}, "bader_charges_e": {"P43": -0.78, "Ga49": 0.86, "P55": -0.01, "P59": -0.55}, "moments_muB": {"cell": 2.0, "P59": 0.7, "Ga49": 0.27, "P43": 0.15, "Ga53": 0.12}, "gap_eV": {"r²SCAN+rVV10": 0.16, "HSE06-D3(BJ)": 0.51}, "dipole_e_Å": -0.06, "other_bonds_since_the_reactants": "Ga49–P60 formed"}, {"state": "the path's end", "is": "a minimum", "energy_eV": 2.01, "lengths_Å": {"Ga49–P43": 4.51, "Ga49–P55": 6.71, "Ga49–P59": 3.84}, "stiff_vibrations_per_cm": [2336], "bonded_neighbours_Å": {"P43": "P59 2.33, Ga28 2.35, Ga37 2.37, Ga39 2.53", "Ga49": "Cl61 2.16, Ga53 2.52, P60 2.58", "P55": "H62 1.43, Ga51 2.30, Ga40 2.36", "P59": "P43 2.33, Ga53 2.44, Ga38 2.44"}, "bader_charges_e": {"P43": -0.66, "Ga49": 0.75, "P55": -0.02, "P59": -0.42}, "gap_eV": {"r²SCAN+rVV10": 1.56, "HSE06-D3(BJ)": 2.02}, "dipole_e_Å": -0.19, "other_bonds_since_the_reactants": "P43–P59, Ga49–Ga53 and Ga49–P60 formed"}, {"state": "the surface after the step", "is": "a minimum", "stiff_vibrations_per_cm": [2337], "bonded_neighbours_Å": {"P43": "P59 2.34, Ga28 2.35, Ga37 2.37, Ga39 2.55", "P55": "H62 1.43, Ga51 2.29, Ga40 2.36", "P59": "P43 2.34, Ga53 2.35, Ga38 2.48"}, "bader_charges_e": {"P43": -0.65, "P55": -0.03, "P59": -0.41}, "gap_eV": {"r²SCAN+rVV10": 1.66, "HSE06-D3(BJ)": 2.12}, "band_edges_from_the_vacuum_eV": {"r²SCAN+rVV10": {"highest_filled": -5.77, "lowest_empty": -4.11}, "HSE06-D3(BJ)": {"highest_filled": -6.0, "lowest_empty": -3.89}}, "dipole_e_Å": 0.05, "other_bonds_since_the_reactants": "P43–P59 formed"}, {"state": "the leaving gas", "is": "a molecule of GaCl", "bonded_neighbours_Å": {"Ga49": "Cl61 2.20"}, "bader_charges_e": {"Ga49": 0.65}, "homo_lumo_gap_eV": {"r²SCAN+rVV10": 4.64, "HSE06-D3(BJ)": 5.15}}]}, "structures": {"about": "Positions in Å of the reacting groups and the atoms that hold them, with the vacuum along +z. The minima and saddles are r²SCAN+rVV10's. The slab is periodic in its plane, so two bonded atoms may be printed a cell apart.", "the path's start": "Ga28 3.83 10.86 10.07; Ga37 1.94 8.13 12.05; Ga38 1.93 13.53 12.04; Ga39 5.73 8.14 12.06; Ga40 5.76 13.63 11.92; P43 3.83 9.53 12.00; Ga49 3.67 10.92 13.91; Ga51 7.84 11.17 13.48; Ga53 0.03 11.26 13.53; P55 5.75 12.16 13.78; P59 1.91 12.43 14.12; P60 1.91 6.93 14.10; Cl61 3.87 9.74 15.73; H62 5.89 13.03 14.89", "the saddle": "Ga28 3.84 10.84 10.10; Ga37 1.96 8.22 11.79; Ga38 2.00 13.44 12.02; Ga39 5.65 8.27 12.08; Ga40 5.82 13.52 12.06; P43 3.74 9.69 12.14; Ga49 1.72 9.23 14.89; Ga51 7.85 11.26 13.52; Ga53 0.12 11.04 13.57; P55 5.84 12.22 14.03; P59 2.25 11.92 13.83; P60 1.91 6.96 13.87; Cl61 3.09 9.35 16.54; H62 6.46 13.28 14.76", "the path's end": "Ga28 3.82 10.89 10.03; Ga37 1.86 8.16 11.85; Ga38 2.13 13.28 12.05; Ga39 5.63 8.38 12.19; Ga40 5.89 13.54 12.09; P43 3.54 9.81 12.10; Ga49 0.47 8.69 15.20; Ga51 8.06 11.28 13.55; Ga53 0.28 10.71 13.71; P55 6.04 12.25 14.06; P59 2.62 11.39 13.52; P60 1.85 6.94 13.92; Cl61 0.42 7.97 17.24; H62 6.64 13.33 14.77"}, "notes_on_the_results": {"doubts": ["The total spin changes between the path's start and the saddle. The crossing between the spin states wasn't calculated, and may lie higher or slow the step.", "The total spin changes between the saddle and the path's end. The crossing between the spin states wasn't calculated, and may lie higher or slow the step.", "The single point of the saddle has a force of 0.21 eV/Å, where the run that made its structure had 0.02.", "The program warned of the electronic state or energy of the saddle (changed spin)."]}, "run_times": ["search for the lowest product with the learned potential PET-MAD and D3(BJ), 2 runs (62 atoms): 86 to 115 s each on 16 vCPUs (AMD EPYC, Intel Xeon).", "r²SCAN+rVV10 relaxation, with the learned potential PET-MAD choosing the steps, 8 runs (60 to 62 atoms): 42 to 164 s each on 16 vCPUs (AMD EPYC, Intel Xeon).", "r²SCAN+rVV10 single point, with a search for lower electronic states, 12 runs (60 to 62 atoms): 75 to 670 s each on 16 vCPUs (AMD EPYC, AMD EPYC 9755, Intel Xeon).", "r²SCAN+rVV10 relaxation of a molecule in the DFT code, with the learned potential PET-MAD choosing the steps, 2 runs (2 atoms): 11 to 30 s each on 8 vCPUs (AMD EPYC, Intel Xeon).", "r²SCAN+rVV10 single point of a molecule in the DFT code, with a search for lower electronic states, 2 runs (2 atoms): 14 to 26 s each on 8 vCPUs (AMD EPYC, AMD EPYC 9755).", "relaxations with the learned potential PET-MAD and D3(BJ) (62 atoms): 61 s on 8 vCPUs (AMD EPYC).", "search for the step's paths with the learned potential PET-MAD and D3(BJ) (62 atoms): 467 s on 16 vCPUs (AMD EPYC).", "starts for a second search with the learned potential PET-MAD and D3(BJ) (62 atoms): 73 s on 8 vCPUs (AMD EPYC).", "searches for saddles and their ends with a learned potential, and not DFT (62 atoms): 58 s on one shared H100.", "single points on a second search's paths with the learned potential PET-MAD and D3(BJ) (62 atoms): 32 s on 4 vCPUs (AMD EPYC).", "r²SCAN+rVV10 search for saddles and their ends in the DFT code, with the learned potential PET-MAD choosing the steps (62 atoms): 1,976 s on 16 vCPUs (AMD EPYC).", "first guesses at the step's saddles with the learned potential PET-MAD and D3(BJ) (62 atoms): 121 s on 16 vCPUs (AMD EPYC).", "relaxations with a learned potential, and not DFT (60 atoms): 9 s on one shared H100.", "checks of the proposed structures with the learned potential PET-MAD and D3(BJ) (62 atoms): 16 s on 8 vCPUs (Intel Xeon).", "rev-vdW-DF2 single point of a molecule in the DFT code, with a search for lower electronic states (2 atoms): 20 s on 8 vCPUs (AMD EPYC 9755).", "RPBE single point of a molecule in the DFT code, with a search for lower electronic states (2 atoms): 9 s on 8 vCPUs (AMD EPYC 9755).", "HSE06-D3(BJ) single point of a molecule in the DFT code, with a search for lower electronic states (2 atoms): 17 s on 8 vCPUs (AMD EPYC 9755).", "rev-vdW-DF2 single point, with a search for lower electronic states (62 atoms): 198 s on 16 vCPUs (Intel Xeon).", "RPBE single point, with a search for lower electronic states (62 atoms): 50 s on 16 vCPUs (AMD EPYC).", "HSE06-D3(BJ) single point, with a search for lower electronic states (62 atoms): 25 s on one H100.", "rev-vdW-DF2 single points on 3 structures in the DFT code, with a search for lower electronic states (62 atoms): 669 s on 16 vCPUs (Intel Xeon).", "RPBE single points on 3 structures in the DFT code, with a search for lower electronic states (62 atoms): 409 s on 16 vCPUs (Intel Xeon).", "HSE06-D3(BJ) single points on 3 structures in the DFT code, with a search for lower electronic states (62 atoms): 75 s on one H100.", "r²SCAN+rVV10 force constants by finite differences in the DFT code, 4 runs (60 to 62 atoms): 597 to 5,090 s each on 16 vCPUs (AMD EPYC, AMD EPYC 9755, Intel Xeon).", "r²SCAN+rVV10 force constants by finite differences in the DFT code (2 atoms): 74 s on 8 vCPUs (Intel Xeon)."]}